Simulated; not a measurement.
{"formula": "Tl5Np2Cl12", "space_group": "P1", "property": "magnetic ground state among collinear orders", "method": {"name": "r²SCAN+U (U = 1 eV on Np)", "program": "dft", "known_error": "Our tests don't give its error for the magnetic order of a compound of Np or Pu, and it can choose the wrong order, or give one to a crystal that really has none."}, "notes": ["The moments are spins alone, and a site's is that within a sphere whose radius is about 0.4 of its atom's shortest bond.", "A label such as Np1 counts that element's sites, in the structure's order.", "The values with spin–orbit coupling rest on a further run, with no atom moved and the spins started along c. All the others leave it out. A small change in an actinide's spin doesn't show that the coupling matters little.", "The moments on neptunium are the spins alone, without the orbital moment, which opposes the spin and is usually as large or larger. The real moments on neptunium, and their order, may be quite different, or they may vanish.", "With spin–orbit coupling a gap in r²SCAN+U is usually too narrow, so it needn't be nearer the real one than the gap without.", "With a U, an order of the f orbitals can distort a crystal far more than it really does."], "caution": "Some of these results are doubtful; see the notes after them.", "values": {"magnetic_order": "ferromagnetic", "kind_of_order_is_decided_in_this_method": false, "net_moment_μB_per_formula_unit": 7.0, "magnetisation_T": 0.12, "site_moments_μB": {"Np1": 2.89, "Np2": 3.62, "Cl11": -0.04, "Cl2": -0.04}, "with_spin_orbit": {"sizes_of_spin_moments_μB": {"Np": {"from": 2.76, "to": 3.47}}, "net_spin_moment_μB_per_formula_unit": 6.75}, "without_it_on_the_same_k_points": {"sizes_of_spin_moments_μB": {"Np": {"from": 2.89, "to": 3.62}}, "net_spin_moment_μB_per_formula_unit": 7.0}, "list_of_orders": [{"order": "parallel spins", "energy_meV_per_magnetic_atom": 0}, {"order": "spins opposed in none of the Np1–Np2 pairs at 4.15 Å, none at 8.77 Å and all of the Np1–Np1 pairs at 10.02 Å", "energy_meV_per_magnetic_atom": 0.0}, {"order": "spins opposed in none of the Np1–Np2 pairs at 4.15 Å, all at 8.77 Å and none of the Np1–Np1 pairs at 10.02 Å", "energy_meV_per_magnetic_atom": 0.1}, {"order": "spins opposed in all of the Np1–Np2 pairs at 4.15 Å, none at 8.77 Å and none of the Np1–Np1 pairs at 10.02 Å", "energy_meV_per_magnetic_atom": 5.0}]}, "structure": {"cell": {"a": 8.327, "b": 9.685, "c": 10.02, "alpha": 109.92, "beta": 90.08, "gamma": 115.13}, "sites": [["Tl", "1a", 0, 0, 0], ["Tl", "1a", 0.0412, 0.0983, 0.6147], ["Tl", "1a", 0.3243, 0.6494, 0.7371], ["Tl", "1a", 0.5897, 0.1988, 0.8516], ["Tl", "1a", 0.6497, 0.2908, 0.4645], ["Np", "1a", 0.0698, 0.6445, 0.2333], ["Np", "1a", 0.5726, 0.6461, 0.2378], ["Cl", "1a", 0.2034, 0.9258, 0.7718], ["Cl", "1a", 0.2235, 0.954, 0.2998], ["Cl", "1a", 0.2947, 0.6094, 0.0495], ["Cl", "1a", 0.3235, 0.6742, 0.4198], ["Cl", "1a", 0.4143, 0.3219, 0.1634], ["Cl", "1a", 0.4415, 0.366, 0.6933], ["Cl", "1a", 0.7212, 0.9289, 0.7675], ["Cl", "1a", 0.7476, 0.9694, 0.3062], ["Cl", "1a", 0.819, 0.6226, 0.0488], ["Cl", "1a", 0.848, 0.6719, 0.4227], ["Cl", "1a", 0.9086, 0.3346, 0.1652], ["Cl", "1a", 0.927, 0.373, 0.697]], "relaxed_in": "r²SCAN+U (U = 1 eV on Np)", "starting_structure": "a calculated one from the Alexandria database"}, "ground_state": {"method": "r²SCAN+U", "program": "dft", "energy_above_hull_meV_per_atom": 113}, "notes_on_the_results": {"notes": ["By their coarse meshes of k-points, the list's energies can be several meV off.", "The crystal's structure is within 0.1 Å of space group C2.", "The crystal's relaxation began in space group C2/m with 19 atoms in the primitive cell, and didn't keep that symmetry.", "The magnetic order is undecided, since the lowest states are too close to rank with confidence. One of them has opposed spins and no net moment, and the values are for another.", "This is the lowest state found from 16 collinear starts. The list's distances and energies, per Np, are from rougher runs with fewer k-points, on the structure relaxed from parallel spins. With the full k-points, and relaxed only where that promised a gain, the best other state lies within 0.1 meV per Np of it. The list leaves out further states, from +0.1 up.", "The electrons with a U may settle in several states, and this is the lowest that a search found in this cell. The orbitals with a U have less symmetry than the starting structure, and the atoms were free to follow. A run that starts from free atoms' orbitals, with high parallel spins, ends instead in another insulating state. That lies 13 meV per atom above the lowest state that a search of the orbitals finds, with both on a starting guess that a learned potential had relaxed and DFT hadn't."]}}